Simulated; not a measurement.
{"material": "amorphous C₇₈H₂₂ at 2.332 g/cm³", "family": "covalent amorphous films", "design": {"base": "C", "second": "H", "second_percent": 22, "third": null, "third_percent": 0, "fourth": null, "fourth_percent": 0, "packing": 78}, "nominal_atomic_percent": {"C": 78.0, "H": 22.0}, "method": "One cell of this glass, which learned potentials quenched from the melt and DFT then relaxed. One cell's values scatter about the glass's. Springs hindered gas molecules from forming while it was hot, and where there is Si they also hinder any O from bonding to C or H. The density is an input. So fast a quench leaves far more dangling bonds than a real film has, and the composition may really crystallise or unmix. VASP then calculated the cells in r²SCAN+rVV10 at one k-point, without spin. A cell counts as relaxed if no force is over 0.15 eV/Å. A learned potential proposes how the ions follow a strain or a field, and directions in which it slides are pinned. That can leave one cell's modulus a fifth too high. The moduli are Voigt's averages, an upper bound. Neighbours are counted within 0.4 Å of the sum of their covalent radii but not across four-membered rings, and their means are over the atoms other than hydrogen. The mean bond length averages each kind of bond's median, and leaves out bonds to hydrogen. The formation energy is from the elements' crystals and molecules, whose runs had their own cutoff and k-meshes, with no correction. The electrons' responses are plain r²SCAN's. The spectrum is of independent electrons on a finer mesh, with the empty bands raised by HSE06's shift. The index is at 633 nm, from ε∞ in a finite field, with that spectrum's dispersion. A defect's absorption can pull a cell's index below √ε∞.", "check_against_measurements": {"summary": "Against measurements on deposited films, at their measured densities, this method's mean error, and its root-mean-square error in a change, were: Young's modulus 15% high and 31% (9 cases, and 4 with no value); index 31% high and 76% (10 cases, and 7 with no value); dielectric constant κ 4% low and 23% (13 cases, and 1 with no value). Over amorphous materials of all sorts, they were 1% high and 2% for 50 bond lengths, and 1% high and 13% for 53 coordination numbers. The index did no better than predicting no change. No formation energy or thermal conductivity was compared.", "properties": {"Young's modulus": {"bar": "missed, with an error in a change of 31%, against a bar of 22% and 143% for predicting no change", "least_change_taken_as_resolved": "37%"}, "dielectric constant κ": {"bar": "missed, with an error in a change of 23%, against a bar of 15% and 40% for predicting no change", "least_change_taken_as_resolved": "27%"}, "mean bond length": {"bar": "missed, with an error in a change of 2.7% among films, against a bar of 2% and 22% for predicting no change", "least_change_taken_as_resolved": "4%"}, "mean coordination number": {"bar": "missed, with an error in a change of 13% (15% among films), against a bar of 10% and 69% for predicting no change", "least_change_taken_as_resolved": "17%"}}, "failed": {"refractive index": "an error in a change of 76%, against a bar of 3.5% and 18% for predicting no change"}}, "atoms_in_the_cell": {"C": 92, "H": 26}, "density_g_per_cm3": 2.332, "youngs_modulus_gpa": 291.735, "mean_coordination": 3.326, "mean_bond_length_angstrom": 1.479, "formation_energy_ev_per_atom": 0.427, "pressure_gpa": 6.427, "bulk_modulus_gpa": 188.325, "shear_modulus_gpa": 117.463, "hse06_gap_between_levels_at_gamma_ev": 0.418, "failures": ["It gave no response to a field. Its gap in r²SCAN is under 0.25 eV, which is too narrow for a finite field."], "structure_from_the_learned_potential": {"cubic_cell_side_angstrom": 9.304, "positions_angstrom": {"C": [[2.283, 3.848, 1.911], [2.765, 8.776, 2.768], [1.957, 6.264, 5.552], [5.479, 7.026, 2.476], [0.354, 8.242, 3.073], [8.492, 4.653, 2.171], [6.058, 9.284, 0.201], [6.534, 6.095, 2.986], [3.82, 0.589, 4.872], [0.496, 6.274, 6.061], [0.511, 3.875, 5.162], [2.011, 2.406, 2.007], [6.644, 6.718, 7.063], [3.592, 2.252, 6.753], [9.267, 2.569, 5.548], [2.64, 4.943, 5.506], [8.311, 0.995, 7.121], [2.021, 8.256, 7.176], [6.521, 4.908, 0.788], [8.687, 3.928, 0.809], [8.834, 6.96, 3.011], [0.285, 1.372, 4.773], [4.136, 3.506, 6.963], [1.919, 3.85, 4.962], [3.963, 7.135, 6.951], [2.277, 6.933, 9.272], [6.123, 4.728, 3.447], [7.55, 6.877, 3.683], [2.236, 7.473, 4.708], [0.928, 8.286, 4.532], [0.532, 4.471, 0.093], [6.791, 4.192, 4.762], [6.6, 7.539, 8.219], [2.587, 1.948, 3.241], [7.545, 4.427, 9.274], [3.819, 4.326, 1.995], [4.37, 1.47, 1.298], [5.565, 8.481, 8.415], [3.328, 1.881, 5.421], [7.485, 0.266, 6.196], [4.894, 3.837, 8.116], [1.537, 8.726, 2.082], [4.751, 6.572, 1.247], [3.152, 9.158, 7.703], [1.894, 4.445, 0.572], [2.731, 7.388, 6.153], [2.194, 3.521, 8.741], [7.011, 4.959, 2.178], [0.563, 0.14, 9.041], [4.29, 8.345, 7.737], [1.873, 1.632, 0.865], [2.569, 5.757, 0.612], [3.754, 4.764, 6.338], [1.569, 7.11, 8.107], [7.893, 8.361, 5.558], [5.495, 5.68, 0.276], [0.085, 0.25, 7.815], [0.903, 0.265, 5.286], [5.694, 0.951, 1.071], [6.783, 1.232, 2.008], [7.039, 7.864, 4.555], [3.639, 5.673, 1.46], [7.642, 7.668, 9.169], [7.705, 5.046, 5.595], [4.674, 7.334, 3.764], [9.088, 5.055, 5.501], [4.93, 5.193, 8.337], [6.225, 0.821, 5.852], [0.11, 5.144, 8.263], [2.601, 2.625, 4.555], [8.988, 1.285, 3.509], [8.783, 0.13, 2.79], [4.242, 5.819, 7.208], [0.794, 8.887, 6.638], [4.938, 2.699, 3.42], [7.357, 8.756, 0.665], [3.155, 7.555, 3.521], [8.697, 2.333, 6.788], [1.271, 0.288, 0.885], [0.749, 6.158, 7.533], [5.641, 8.253, 4.495], [9.245, 5.935, 2.251], [9.3, 7.805, 5.725], [3.359, 0.663, 3.41], [4.863, 3.988, 3.064], [8.003, 4.976, 8.08], [3.253, 1.35, 7.945], [2.286, 2.17, 8.888], [7.336, 5.586, 6.925], [5.275, 0.155, 5.078], [4.116, 1.726, 2.732], [7.807, 0.188, 1.767]], "H": [[3.255, 9.137, 5.389], [5.668, 2.367, 4.133], [7.334, 3.276, 4.522], [2.302, 4.012, 7.795], [8.796, 4.027, 3.013], [5.965, 3.899, 5.4], [4.243, 3.824, 1.116], [6.064, 7.039, 6.23], [4.681, 6.4, 4.343], [5.981, 7.944, 2.198], [8.823, 3.072, 7.558], [5.404, 3.108, 8.719], [6.458, 1.106, 3.039], [4.192, 1.393, 8.495], [1.774, 4.372, 2.726], [2.885, 6.693, 2.898], [5.969, 1.758, 6.324], [0.825, 6.112, 1.671], [7.106, 2.274, 1.935], [2.819, 7.793, 0.301], [8.524, 7.066, 9.211], [8.498, 2.182, 3.177], [8.716, 2.839, 0.924], [3.678, 0.706, 0.962], [4.18, 2.351, 0.701], [4.411, 7.456, 0.729]]}}, "structure_relaxed_by_dft": {"cubic_cell_side_angstrom": 9.304, "positions_angstrom": {"C": [[2.31, 3.856, 1.919], [2.743, 8.751, 2.778], [1.967, 6.283, 5.57], [5.554, 7.008, 2.519], [0.33, 8.197, 3.118], [8.549, 4.619, 2.097], [6.062, 9.276, 0.204], [6.556, 6.025, 3.025], [3.834, 0.586, 4.883], [0.511, 6.329, 6.025], [0.484, 3.912, 5.177], [1.987, 2.41, 1.996], [6.659, 6.71, 7.061], [3.551, 2.256, 6.796], [9.234, 2.591, 5.575], [2.644, 4.944, 5.527], [8.301, 0.995, 7.156], [2.051, 8.284, 7.182], [6.593, 4.959, 0.735], [8.722, 3.889, 0.731], [8.851, 6.864, 3.132], [0.227, 1.382, 4.789], [4.092, 3.515, 7.028], [1.926, 3.861, 4.989], [4.001, 7.16, 6.938], [2.33, 6.97, 9.241], [6.134, 4.655, 3.364], [7.561, 6.592, 4.011], [2.253, 7.484, 4.722], [0.945, 8.311, 4.541], [0.676, 4.27, 9.255], [6.814, 4.203, 4.657], [6.626, 7.521, 8.223], [2.6, 1.944, 3.235], [7.598, 4.458, 9.187], [3.849, 4.306, 1.95], [4.336, 1.44, 1.298], [5.581, 8.477, 8.411], [3.326, 1.878, 5.445], [7.487, 0.279, 6.209], [4.834, 3.852, 8.189], [1.518, 8.676, 2.099], [4.813, 6.59, 1.279], [3.175, 9.18, 7.718], [1.822, 4.649, 0.767], [2.752, 7.409, 6.159], [1.581, 3.317, 8.47], [7.063, 4.944, 2.136], [0.565, 0.066, 9.052], [4.323, 8.373, 7.723], [1.756, 1.628, 0.886], [2.582, 5.799, 0.658], [3.759, 4.77, 6.366], [1.616, 7.138, 8.11], [7.9, 8.383, 5.57], [5.533, 5.712, 0.276], [0.102, 0.248, 7.815], [0.917, 0.305, 5.293], [5.671, 0.923, 1.084], [6.76, 1.215, 2.023], [7.03, 7.823, 4.641], [3.707, 5.674, 1.462], [7.653, 7.656, 9.182], [7.69, 5.296, 5.287], [4.706, 7.323, 3.779], [9.135, 5.109, 5.4], [4.934, 5.218, 8.352], [6.23, 0.838, 5.874], [0.133, 5.169, 8.174], [2.6, 2.621, 4.582], [8.964, 1.271, 3.519], [8.768, 0.094, 2.806], [4.263, 5.837, 7.212], [0.832, 8.932, 6.65], [4.935, 2.67, 3.395], [7.355, 8.746, 0.672], [3.17, 7.54, 3.537], [8.693, 2.334, 6.818], [1.233, 0.256, 0.91], [0.745, 6.192, 7.511], [5.668, 8.253, 4.517], [9.221, 5.947, 2.237], [0.026, 7.846, 5.726], [3.355, 0.643, 3.417], [4.887, 3.941, 2.995], [8.063, 4.939, 7.933], [3.195, 1.376, 7.978], [2.078, 2.119, 8.851], [7.365, 5.608, 6.789], [5.294, 0.17, 5.081], [4.076, 1.718, 2.734], [7.789, 0.157, 1.794]], "H": [[3.291, 9.134, 5.431], [5.636, 2.359, 4.148], [7.396, 3.292, 4.51], [1.904, 3.773, 7.548], [8.853, 3.986, 2.937], [6.021, 3.946, 5.366], [4.188, 3.807, 1.026], [6.049, 7.086, 6.275], [4.684, 6.389, 4.364], [6.084, 7.918, 2.26], [8.793, 3.063, 7.596], [5.339, 3.124, 8.807], [6.432, 1.127, 3.058], [4.096, 1.469, 8.58], [1.872, 4.317, 2.833], [2.91, 6.656, 2.932], [5.97, 1.775, 6.356], [0.694, 6.266, 1.561], [7.092, 2.255, 1.902], [2.92, 7.82, 0.223], [8.531, 7.046, 9.24], [8.467, 2.159, 3.164], [8.635, 2.804, 0.853], [3.646, 0.678, 0.952], [4.152, 2.334, 0.712], [4.459, 7.499, 0.804]]}}, "run_times": ["melt and quenches on learned NEPs in LAMMPS, and an anneal on PET-MAD-S 1.6, 6 runs (118 to 119 atoms): 5,375 to 9,126 s each on 4 vCPUs (AMD EPYC).", "r²SCAN+rVV10 relaxation in VASP, 6 runs (118 to 119 atoms): 313 to 857 s each on 16 vCPUs (AMD EPYC, Intel Xeon).", "r²SCAN response to a field in VASP, with no result, 3 runs: 32 to 54 s each on 16 vCPUs (AMD EPYC, Intel Xeon).", "r²SCAN+rVV10 elastic constants in VASP, 6 runs (118 to 119 atoms): 567 to 953 s each on 16 vCPUs (AMD EPYC, Intel Xeon).", "HSE06 levels in VASP, 4 runs (118 atoms): 67 to 139 s each on 16 vCPUs (AMD EPYC).", "r²SCAN optical spectrum in VASP, 4 runs (118 atoms): 295 to 368 s each on 16 vCPUs (AMD EPYC).", "r²SCAN response to a field in VASP (118 atoms): 1,453 s on 16 vCPUs (AMD EPYC).", "r²SCAN+rVV10 force constants in VASP (118 atoms): 593 s on 16 vCPUs (AMD EPYC)."]}